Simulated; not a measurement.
{"material": "amorphous Sb₁₈Te₈₂", "family": "selector and phase-change alloys", "design": {"base": "Te", "second": "Sb", "second_percent": 18, "third": null, "third_percent": 0, "fourth": null, "fourth_percent": 0}, "nominal_atomic_percent": {"Sb": 18.0, "Te": 82.0}, "method": "One cell of this glass. A learned potential (a NEP) made a melt of about 100 atoms at 1400 K. The DFT code then cooled it on r²SCAN+rVV10's own forces, from 1200 to 300 K at 14 K/ps under 0.3 GPa, at Γ, with large-core PAW datasets, a cutoff of 300 eV, a smearing of 0.15 eV, steps of 12 fs and a loose convergence of the electrons. It then relaxed the atoms and the volume at 0 K, with its usual datasets. One cell's values scatter about the glass's. The load was chosen to bring six trial glasses near their measured densities when a learned potential cooled them. So fast a quench leaves more disorder than a real glass has, and the composition may really crystallise or unmix. The DFT code calculated the cells in r²SCAN+rVV10 at Γ, without spin. A cell counts as relaxed if no force is over 0.15 eV/Å. A learned potential proposes how the ions follow a strain or a field, and directions in which it slides are pinned. That can leave one cell's modulus a fifth too high. The moduli are Voigt's averages, an upper bound. Neighbours are counted within 0.4 Å of the sum of their covalent radii but not across four-membered rings, and their means are over the atoms. The mean bond length averages each kind of bond's median. The formation energy is from the elements' crystals, in the same build and at the same cutoff but on their own k-meshes, with no correction. The electrons' responses are plain r²SCAN's. ε∞ and the Born charges are by perturbation theory, on a shifted 2×2×2 mesh. The spectrum is the DFT code's, of independent electrons on a 2×2×2 mesh, with the empty bands raised by HSE06's shift. Tauc's line is fitted where α is 100,000 to 400,000 per cm. The index is at 1550 nm, from that spectrum alone. The index leaves out the defects' absorption, below the Tauc gap or under 0.25 eV in r²SCAN. From that cut up to the foot of the range of Tauc's fit, or to 0.2 eV above the cut if that is higher, ε₂ is capped by a curve of Tauc's form, (1 − cut/E)², which is scaled to meet the spectrum there, so that ε₂ falls to zero with no step. That shape is a choice. The cut, and the share of ε₂ that the cap keeps, are the whole glass's. A nearly gapless cell's index can be a fifth from the others'. In plain r²SCAN this cell's gap is 0.26 eV at Γ, but 0.06 eV on the spectrum's mesh, so a gap at Γ overstates its band gap.", "check_against_measurements": "None of these values has been checked against measurements.", "atoms_in_the_cell": {"Sb": 18, "Te": 82}, "density_g_per_cm3": 5.708, "youngs_modulus_gpa": null, "mean_coordination": 2.38, "mean_bond_length_angstrom": 2.831, "formation_energy_ev_per_atom": 0.064, "refractive_index": 4.527, "tauc_gap_ev": 0.747, "bulk_modulus_gpa": null, "shear_modulus_gpa": null, "hse06_gap_between_levels_at_gamma_ev": 0.438, "failures": ["It gave no response to a field. Its gap in r²SCAN is under 0.25 eV, at Γ or on a 2×2×2 mesh, which is too narrow for a response to a field."], "structure_relaxed_by_dft": {"cubic_cell_side_angstrom": 15.441, "positions_angstrom": {"Sb": [[13.907, 5.421, 2.948], [1.686, 11.39, 12.274], [10.924, 2.091, 3.118], [4.97, 12.912, 10.213], [3.923, 13.893, 6.074], [11.385, 5.388, 12.168], [1.255, 4.736, 15.351], [10.365, 12.378, 6.644], [11.626, 1.152, 7.336], [1.731, 0.531, 0.433], [5.361, 14.471, 1.052], [6.431, 5.516, 8.871], [4.391, 1.703, 4.204], [13.548, 8.978, 11.213], [14.643, 9.157, 5.585], [7.79, 6.175, 14.735], [3.71, 8.358, 8.031], [7.746, 7.794, 5.227]], "Te": [[6.235, 1.531, 2.067], [10.206, 15.351, 11.298], [4.077, 11.637, 7.833], [9.171, 5.415, 5.639], [9.516, 10.209, 0.362], [7.61, 11.528, 5.766], [12.926, 9.875, 3.321], [14.085, 5.877, 0.128], [5.246, 6.743, 4.364], [2.897, 4.04, 3.707], [3.504, 1.888, 8.621], [7.081, 8.932, 0.79], [0.144, 4.182, 7.136], [0.225, 10.685, 9.784], [15.333, 13.195, 5.393], [3.796, 8.961, 5.203], [2.866, 11.654, 15.395], [12.861, 5.472, 9.78], [9.362, 14.293, 1.308], [0.643, 8.62, 13.534], [8.139, 1.433, 5.262], [9.122, 4.39, 10.871], [13.704, 1.535, 10.895], [10.668, 4.468, 1.563], [8.588, 14.248, 8.905], [7.738, 3.638, 13.142], [7.96, 4.95, 1.838], [3.824, 5.554, 7.426], [5.299, 6.442, 11.261], [7.001, 12.892, 13.459], [5.45, 2.772, 10.458], [10.801, 8.163, 12.212], [11.969, 1.359, 13.067], [1.84, 4.68, 9.323], [9.071, 1.106, 15.172], [0.645, 7.009, 3.872], [11.758, 13.292, 0.349], [1.816, 6.185, 12.814], [13.115, 1.728, 1.276], [14.741, 4.071, 11.343], [11.062, 14.764, 5.261], [11.733, 9.682, 9.122], [1.33, 13.685, 8.202], [0.863, 8.097, 1.012], [12.983, 11.178, 12.943], [6.3, 3.526, 5.391], [5.882, 13.048, 4.185], [7.475, 0.186, 13.007], [5.443, 15.278, 8.051], [14.848, 0.24, 7.912], [0.503, 2.405, 13.941], [4.011, 10.234, 11.22], [3.104, 14.218, 2.671], [3.953, 15.411, 14.2], [12.316, 3.107, 5.364], [0.829, 8.21, 8.616], [0.156, 12.132, 1.08], [4.98, 6.008, 15.144], [9.006, 11.544, 12.151], [4.612, 3.273, 14.785], [11.583, 7.459, 2.849], [14.065, 13.228, 11.44], [1.245, 11.131, 4.211], [10.631, 7.171, 7.354], [8.953, 1.961, 7.863], [14.629, 0.269, 3.093], [12.017, 13.848, 9.648], [15.388, 14.123, 14.644], [13.113, 6.728, 6.203], [3.239, 3.046, 12.294], [7.941, 11.591, 9.588], [7.031, 8.229, 7.937], [0.498, 3.115, 2.578], [2.337, 14.1, 10.903], [13.256, 13.203, 2.719], [1.029, 1.765, 6.231], [13.226, 11.271, 7.288], [10.142, 10.833, 4.298], [5.558, 9.684, 13.799], [11.243, 8.113, 15.432], [3.296, 9.486, 1.549], [7.225, 8.378, 11.989]]}}, "notes_on_the_results": {"why_null": "Values of youngs_modulus_gpa, bulk_modulus_gpa and shear_modulus_gpa that aren't known to be sound are left out."}, "run_times": ["melt and quench on a learned NEP in LAMMPS, and an anneal on PET-MAD-S 1.6, of which only 4 hot melts are used here, 6 runs (100 atoms): 757 to 1,033 s each on 4 vCPUs (AMD EPYC).", "r²SCAN+rVV10 dynamics in the DFT code, for one of a quench's four stages, 16 runs (100 atoms): 2,406 to 10,546 s each on 16 vCPUs (AMD EPYC, Intel Xeon).", "r²SCAN+rVV10 relaxation, 4 runs (100 atoms): 201 to 894 s each on 8 vCPUs (Intel Xeon).", "r²SCAN+rVV10 elastic constants in the DFT code, with the ions' moves proposed by the learned potential PET-MAD-S 1.6, 4 runs (100 atoms): 242 to 386 s each on 16 vCPUs (AMD EPYC, Intel Xeon).", "r²SCAN optical spectrum and HSE06 levels in the DFT code, 4 runs (100 atoms): 166 to 481 s each on 16 vCPUs (AMD EPYC, Intel Xeon).", "r²SCAN response to a field in the DFT code (100 atoms): 570 s on 16 vCPUs (Intel Xeon).", "r²SCAN+rVV10 force constants in the DFT code, along moves proposed by the learned potential PET-MAD-S 1.6 (100 atoms): 191 s on 16 vCPUs (AMD EPYC)."]}